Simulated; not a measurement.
{"formula": "K2NaVBr6", "space_group": "Fm-3m", "property": "effective masses", "method": {"name": "r²SCAN+U+rVV10 without spin–orbit coupling or phonons, as the bare bands' conductivity masses, averaged over each edge's carriers at 300 K", "program": "The DFT code and BoltzTraP2 26.3.1"}, "notes": ["The distance to the next band is the least at one k-point, among the states within 0.1 eV of the edge.", "The masses are averaged over magnetic domains.", "The moments are held in their order, which a real crystal may have lost at 300 K. Another order, even of nearly the same energy, can halve or double a heavy mass.", "These masses can depend strongly on the U, and with the same U two codes differed by a quarter in one of our tests. Real carriers in such a crystal may hop as small polarons, which are left out.", "The remaining notes are on the crystal's structure and ground state.", "In our tests on five chlorides and bromides, the gap in r²SCAN with a U was up to 1.5 eV too narrow.", "r²SCAN+U+rVV10 can choose the wrong magnetic order, or give one to a crystal that really has none."], "caution": "Some of these results are doubtful; see the notes after them.", "structure": {"cell": {"a": 10.654}, "sites": [["K", "8c", 0.25, 0.25, 0.25], ["Na", "4a", 0, 0, 0], ["V", "4b", 0.5, 0.5, 0.5], ["Br", "24e", 0.2622, 0, 0]], "relaxed_in": "r²SCAN+U+rVV10 (U = 1 eV on V)", "starting_structure": "a calculated one from the Alexandria database"}, "values": {"electron_mass_mₑ": 11, "electron_density_of_states_mass_mₑ": 5.9, "effective_density_of_conduction_states_at_300_K_per_cm3": 3.6e+20, "distance_to_the_next_conduction_band_of_its_spin_eV": 1.15, "hole_mass_mₑ": 7.5, "hole_density_of_states_mass_mₑ": 8.4, "effective_density_of_valence_states_at_300_K_per_cm3": 6.1e+20, "distance_to_the_next_valence_band_of_its_spin_eV": 0.01}, "ground_state": {"method": "r²SCAN+U+rVV10", "program": "dft", "energy_above_hull_meV_per_atom": 36, "magnetic_order": "antiferromagnetic", "kind_of_order_is_decided_in_this_method": false}, "notes_on_the_results": {"notes": ["HSE06 puts a band edge in another valley, so the masses may differ from these.", "The gap of these bands, 1.47 eV, is well under HSE06's, 2.61, but HSE06 can overstate the gaps of such compounds, so either may be the nearer.", "The magnetic cell is twice as large as the crystal's primitive cell. That folds the bands, so the next band can be the same one, brought from another wavevector.", "The remaining notes are on the crystal's structure and ground state.", "The magnetic order is undecided, since the lowest states are too close to rank with confidence. The spins lie 7.5 Å or more apart and hardly couple, so they would be paramagnetic at all but the lowest temperatures.", "The gap depends on the order: in r²SCAN+U+rVV10 and on the same k-points, another state, with a net moment of 2.0 μB per formula unit, has a gap that is 0.16 eV narrower."], "on_the_method": {"known_error": "We have no test on magnets or on bands as narrow as its electrons' and holes', whose masses depend strongly on the functional and the U, and whose real carriers often hop as small polarons."}}, "run_times": {"this_property": ["r²SCAN+U+rVV10 single point with band energies, 6 runs (20 atoms, 64 k-points, spin-polarised): from 22 s (bands at 14 k-points) to 2.8 min (bands at 320 k-points) on 16 vCPUs (Intel Xeon), summing to 11 min.", "BoltzTraP2, band interpolation and Boltzmann transport (20 atoms, 18 bands, 496 irreducible k-points): 24 s on 4 vCPUs (AMD EPYC).", "Together these used 2.9 vCPU-hours."]}}